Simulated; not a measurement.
{"formula": "LiZn13", "space_group": "Fm-3c", "property": "Bader charges", "method": {"name": "r²SCAN, with Bader's analysis of the density", "program": "our DFT code", "known_error": "In our tests on over 100 crystals, our DFT code's and VASP's mean charges of an element differed by 0.01 e in the median, and by about 0.3 e at most, in perchlorates, where our DFT code's match a calculation with all the electrons."}, "notes": ["A Bader charge is not an oxidation state: in a salt it's usually smaller, and in an alloy it also counts how the atoms share the space.", "Our own script averages the atoms' charges, and gives any maximum of the density on a bond between two like atoms of a non-metal or metalloid to those atoms.", "Electrons between the atoms, as in an electride, count as an atom's unless the density has a maximum there."], "structure": {"cell": {"a": 12.029}, "sites": [["Li", "8a", 0.25, 0.25, 0.25], ["Zn", "8b", 0, 0, 0], ["Zn", "96i", 0, 0.1193, 0.1807]], "relaxed_in": "r²SCAN", "starting_structure": "a calculated one from the Materials Project"}, "values": {"mean_charges_e": {"Li": 0.92, "Zn": -0.07}, "mean_basin_volumes_Å3": {"Li": 5.0, "Zn": 16.3}}, "ground_state": {"method": "r²SCAN", "program": "our DFT code", "energy_above_hull_meV_per_atom": 0, "magnetic_order": "none"}, "run_times": {"this_property": ["Our DFT code, r²SCAN single point with Bader charges (28 atoms, 6×6×6 k-mesh): 21 s on 16 vCPUs (AMD EPYC)."]}}